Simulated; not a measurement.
{"step": "Ti(CH3)2Cp2* + H* → Ti(CH3)2(Cp)* + CpH*", "abbreviations": {"CpH": "cyclopentadiene, C5H6", "Cp": "cyclopentadienyl, C5H5"}, "face": "C49-TiSi₂(021)", "about": "Part of a network of reactions for the thermal atomic layer deposition of TiSi2 on itself. The slab was cut from the crystal at rev-vdW-DF2's lattice (a = 3.537, b = 13.585, c = 3.572 Å), and is 8.6 Å thick, with its lowest 56% of atoms held and Si outermost. In rev-vdW-DF2 it had the lowest surface energy, by only 0.1%, of 34 endings of 9 low-index faces that aren't polar, each in its smallest cell, at chemical potentials midway between those of the film's equilibria with its two neighbouring solids. In rev-vdW-DF2's tests of this slab with Cl, CO and an adatom, a finer k-mesh than the energies' moved an energy of adsorption by up to 0.010 eV (0.7%), a wider cell (where the site was the same) by 0.01 eV (0.8%), and more held layers by 0.04 eV (3.3%), where the percentages are of those energies' mean size. By rev-vdW-DF2's static energies this ending would take up more Si even at the film's Si-poor limit, so a lone fragment here binds to a face that would probably be partly covered. The solid TiSi2 of a cycle's reactions is the usual form, against which this one's static energy is -0.015 eV an atom in rev-vdW-DF2. The film is taken to be this form of the crystal, though it may grow in another, or be amorphous.", "method": "Plane-wave PAW DFT in our DFT code. rev-vdW-DF2 made the structures and vibrations, from starts that learned potentials proposed, and r²SCAN+rVV10, optB88-vdW and RPBE are single points on those structures. optB88-vdW is close kin to rev-vdW-DF2, so their agreement shows little, and RPBE has no dispersion, so it binds large fragments too weakly. A star marks what is adsorbed. Each fragment is alone in its cell on a clean face, where a film that grows is crowded and rough. Energies are electronic, with no zero-point energy unless they say so. The slab is Ti42Si84, with its lowest 70 atoms held, in a cell of 1.90 nm² by 27.5 Å, with a dipole correction. Its k-mesh is 2×2 shifted for structures and 2×2 shifted for energies, which are extrapolated from a Gaussian smearing of 0.2 eV. Each energy had a search for lower electronic states. rev-vdW-DF2's also tested for a magnet, and the other methods have spin only where it found one. Wavenumbers are with the slab held still, so by the reduced mass the stretch of a bond to one of its atoms is too low, by up to about half where that atom is much the lighter. Reactants and products are each at their lowest found, and apart, from runs that aren't among those timed here. For a metal complex that any cycle doses, a whole silane, H2, O2, O3 and N2O, that is only among the forms in which it lands from the gas. Atoms count as bonded within 1.22 times the sum of their covalent radii plus 0.1 Å, and hollows of different stacking aren't told apart.", "search": "The learned potential PET-MAD began 64 scans, and refined the lowest, which it also tried at 24 other places. Another learned potential climbed from 32 copies of the lowest tops. A second search began from a low pose of Ti(CH3)2Cp2* that DFT had relaxed. DFT tried 1 of the lowest paths, and a lower one may exist. Moves between sites and conformers are taken to be faster than the step. One calculator jumped between all these structures, which is the likely cause of any warning on its trajectory's energy.", "known_errors": ["Against 15 barriers of small molecules on Ru, Rh, Ir and NiAl, derived from measurements (three are those of functionals that match molecular beams, one of them RPBE), the mean absolute error was 0.41 eV (46% of the mean size) in rev-vdW-DF2, 0.50 (55%) in r²SCAN+rVV10, 0.35 (39%) in optB88-vdW and 0.16 (18%) in RPBE. On average rev-vdW-DF2 put the 7 from the gas 0.56 eV (77%) too low, the 5 splittings on the surface 0.29 eV (31%) too low and the 3 recombinations 0.28 eV (22%) too high. In rev-vdW-DF2, 29 differences between them of over 0.2 eV (0.87 on average) were 58% off, and 86% had the right sign. So rev-vdW-DF2 missed our pass mark (0.2 eV and 25%, with differences under 50% off and 85% right in sign). RPBE met it. Trends between faces are barely tested. No measured case had a halogen, a precursor or a large ligand, or was on Mo or a silicide.", "In all 26 whole reactions that were checked against tabulated enthalpies (of metal halides, carbonyls and RuO₄), all four methods put the way from the gaseous precursor to the film too far uphill, by a mean 1.6 to 1.9 eV a molecule (47% to 57% of the mean size). Their spread doesn't show this error, and how it's shared among the steps is unknown.", "A random 162 steps were searched again on PET-MAD alone, about three times as hard and from another seed. In rev-vdW-DF2 its top was over 0.1 eV lower (about 14% of a typical barrier) in 24, and that much higher in 11. Only 10 of the lower ones were converged saddles that lead to the products, and those were at most 0.5 eV lower.", "As a test of the program alone, VASP made r²SCAN+rVV10 single points on the same structures for 1099 steps of smaller fragments without spin. Its barriers differed from our DFT code's by a mean 0.004 eV (0.6% of their mean size), and by at most 0.03."], "outcome": "The top is a saddle that was converged on DFT's forces, with a negative curvature along its mode. DFT relaxations from its two sides gave the structures before and after it. Those could stop at 0.05 eV/Å, so either may be a shelf and no true minimum. It's the highest point of a path of several stages, not all of which DFT followed.", "reaction_energy_eV": {"rev-vdW-DF2": -0.06, "r²SCAN+rVV10": -0.1, "optB88-vdW": 0.03, "RPBE": 0.38, "range": "0.48 eV, 337% of their mean size (0.13 eV without RPBE)", "signs": "differ, but only by RPBE's"}, "in_rev-vdW-DF2": {"apart": {"Ti(CH3)2Cp2*": "C to 1 Si and 1 Ti; H to 1 Ti", "H*": "H to 1 Si", "Ti(CH3)2(Cp)*": "Ti to 2 Si; C to 1 Si", "CpH*": "C to 1 Si (×2)"}, "along_the_path": {"before": {"eV_against_the_top_on_the_structures_mesh": -0.42, "parting_Ti1–C20_Å": 2.16, "forming_C22–H30_Å": 1.12, "bonded": "C to 1 Si"}, "top": {"eV_against_the_top_on_the_structures_mesh": 0.0, "parting_Ti1–C20_Å": 2.55, "forming_C22–H30_Å": 1.12, "bonded": "Ti to 1 Si; C to 1 Si; C to 1 Si and 1 Ti"}, "after": {"eV_against_the_top_on_the_structures_mesh": -0.8, "parting_Ti1–C20_Å": 4.67, "forming_C22–H30_Å": 1.11, "bonded": "Ti to 2 Si; C to 1 Si; C to 1 Si and 1 Ti; H to 1 Ti"}}, "at_the_top": {"bonds_to_the_slab_Å": {"Ti1–Si(s)": [2.94], "C20–Si(s)": [2.25], "C28–Si(s)": [2.01], "C28–Ti(s)": [2.57]}, "own_bonds_Å": {"Ti1–C2": 2.12, "Ti1–C6": 2.1, "Ti1–C10": 2.37, "Ti1–C12": 2.37, "C10–C12": 1.42, "Ti1–C14": 2.38, "C12–C14": 1.42, "Ti1–C16": 2.39, "C14–C16": 1.42, "Ti1–C18": 2.38, "C10–C18": 1.42, "C16–C18": 1.42, "Ti1–C20": 2.55, "C20–C22": 1.51, "C22–C24": 1.5, "C24–C26": 1.34, "C20–C28": 1.5, "C26–C28": 1.49}, "bader_charge_e": -0.38, "bader_charges_e": {"Ti1": 1.69, "C2": -0.39, "C6": -0.42, "C10": -0.15, "C12": -0.16, "C14": -0.12, "C16": -0.11, "C18": -0.11, "C20": -0.37, "C22": 0.03, "C24": -0.03, "C26": -0.03, "C28": -0.57}, "work_function_eV": {"clean": 4.95, "with_it": 4.27}, "d_band_centre_of_the_bonded_atoms_when_clean_eV": 1.02, "largest_move_of_a_slab_atom_Å": 0.22, "wavenumbers_cm-1": "256i 47 49 66 78 83 92 104 136 141 168 175 196 213 215 248 258 277 294 303 321 360 432 467 490 505 537 554 569 595 600 651 695 729 774 796 807 821 830 834 881 886 890 895 907 916 960 984 1009 1011 1052 1060 1077 1081 1093 1100 1113 1131 1156 1194 1249 1252 1324 1346 1362 1367 1369 1371 1377 1389 1429 1431 1570 2646 2694 2823 2864 2895 2948 2971 2986 3014 3020 3108 3114 3125 3135 3137 3149 3157"}}, "notes": ["Ti(CH3)2Cp2* is taken as it lands from the gas, with no full bond from its Ti to the slab. A form with one may be much lower, and may be the one in which it lands on another face.", "Whatever has over nine atoms other than H is in a wider cell than the rest. Each energy is taken against its own cell's clean slab."], "run_times": ["a search for a fragment's poses with the learned potential PET-MAD (155 atoms): 1,747 s on 16 vCPUs (AMD EPYC).", "a search for a step's saddles with the learned potential PET-MAD, 2 runs (156 atoms): 8,421 to 10,472 s each on 16 vCPUs (Intel Xeon).", "rev-vdW-DF2 search for a saddle and its ends in our DFT code, with the learned potential PET-MAD choosing the steps, 2 runs (156 atoms): 1,292 to 28,562 s each on 16 vCPUs (AMD EPYC).", "rev-vdW-DF2 relaxation of a slab in our DFT code (126 atoms): 64 s on 16 vCPUs (AMD EPYC).", "rev-vdW-DF2 single point on a slab in our DFT code, with a search for lower electronic states, 3 runs (126 to 156 atoms): 142 to 427 s each on 16 vCPUs (AMD EPYC, Intel Xeon).", "r²SCAN+rVV10 single point on a slab in our DFT code, with a search for lower electronic states, 2 runs (126 to 156 atoms): 291 to 318 s each on 16 vCPUs (Intel Xeon).", "optB88-vdW single point on a slab in our DFT code, with a search for lower electronic states, 2 runs (126 to 156 atoms): 125 to 140 s each on 16 vCPUs (Intel Xeon).", "RPBE single point on a slab in our DFT code, with a search for lower electronic states, 2 runs (126 to 156 atoms): 38 to 68 s each on 16 vCPUs (AMD EPYC).", "searches for saddles and their ends with a learned potential, and not DFT (156 atoms): 33 s on one shared H100.", "rev-vdW-DF2 relaxation of a held top in our DFT code, with the learned potential PET-MAD choosing the steps (156 atoms): 344 s on 16 vCPUs (AMD EPYC).", "rev-vdW-DF2 force constants of an adsorbate by finite differences in our DFT code, 5 runs (156 atoms): 1,650 to 10,717 s each on 16 vCPUs (AMD EPYC, Intel Xeon)."]}